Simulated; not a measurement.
{"formula": "V4MoIr5", "space_group": "P4/mmm", "property": "magnetic ground state among collinear orders", "method": {"name": "r²SCAN", "program": "dft", "known_error": "On metals of V to Ni other than oxides and halides in our tests, it told rightly whether a magnet has a net moment or is an antiferromagnet in 82 of 96, made strong magnets' net moments 14% too large on average, and gave moments to 13 of 22 that have no magnetic order. Its competing phases and elements may have used any of our builds. Put on one zero, their energies agreed within 0.13 meV per atom in nine of ten, but about one magnetic run in fifty ended in another state."}, "notes": ["The moments are spins alone, and a site's is that within a sphere whose radius is about 0.4 of its atom's shortest bond.", "A label such as V1 counts that element's sites, in the structure's order.", "The values with spin–orbit coupling rest on a further run, with no atom moved and the spins started along c. All the others leave it out.", "Moments that are too large can reverse the polarisation's sign, as they do in iron.", "In our tests r²SCAN made most magnetic metals' net moments too large, a few by over half. A weak moment can be several times too large, and even a large one may not be real."], "caution": "Some of these results are doubtful; see the notes after them.", "values": {"magnetic_order": "ferromagnetic", "kind_of_order_is_decided_in_this_method": false, "net_moment_μB_per_formula_unit": 2.97, "magnetisation_T": 0.25, "site_moments_μB": {"V1": 0.71, "V2": 0.69, "Ir3": -0.04}, "spin_polarisation_at_fermi_level_percent": -7, "with_spin_orbit": {"sizes_of_spin_moments_μB": {"V": 0.72}, "net_spin_moment_μB_per_formula_unit": 3.07}, "without_it_on_the_same_k_points": {"sizes_of_spin_moments_μB": {"V": 0.72}, "net_spin_moment_μB_per_formula_unit": 3.04}, "list_of_orders": [{"order": "parallel spins (0.2 μB on only half of the V)", "energy_meV_per_magnetic_atom": -1.0}, {"order": "parallel spins", "energy_meV_per_magnetic_atom": 0}, {"order": "spins opposed in all of the V2–V2 pairs at 3.62 Å, none of the V1–V2 pairs at 3.62 Å and all of the V1–V1 pairs at 7.51 Å", "energy_meV_per_magnetic_atom": 0.1}]}, "structure": {"cell": {"a": 2.756, "c": 18.363}, "sites": [["V", "2g", 0, 0, 0.2043], ["V", "2g", 0, 0, 0.4015], ["Mo", "1a", 0, 0, 0], ["Ir", "1d", 0.5, 0.5, 0.5], ["Ir", "2h", 0.5, 0.5, 0.1066], ["Ir", "2h", 0.5, 0.5, 0.3036]], "relaxed_in": "r²SCAN", "starting_structure": "a calculated one from the Alexandria database"}, "ground_state": {"method": "r²SCAN", "program": "dft", "energy_above_hull_meV_per_atom": 46}, "notes_on_the_results": {"notes": ["By their coarse meshes of k-points, the list's energies can be several meV off.", "The polarisation is averaged over about 0.1 eV, and is negative since it favours the minority spin.", "The magnetic order is undecided, since the lowest states are too close to rank with confidence. One of them has opposed spins and no net moment, and the values are for another. DFT often gives a metal weak moments that the real one lacks, so this one's may not be real.", "This is the lowest state found from 27 collinear starts. The list's distances and energies, per V, are from rougher runs with fewer k-points, on the structure relaxed from parallel spins. With the two compared states relaxed and with the full k-points, the best other state (spins opposed in all of the V1–V1 pairs at 7.51 Å) lies 1.1 meV per V higher. The list leaves out further states, from +1.2 up."]}}